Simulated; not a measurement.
{"formula": "Sc2NiPt9", "space_group": "P4/mmm", "property": "altermagnetism and spin splitting", "method": {"name": "r²SCAN", "program": "dft", "known_error": "Its classing of a given order agreed with a second analysis for all 137 antiferromagnets in our tests, so it is as sure as the calculated order and structure."}, "notes": ["In the calculated order, spins are opposed in half of the Ni–Ni pairs at 3.94 Å and in all at 5.57 Å. The real crystal's pattern can be another.", "The values leave out spin–orbit coupling.", "The remaining notes are on the crystal's structure and ground state.", "r²SCAN can give a metal moments that are too large, or that the real one lacks, and can choose the wrong order."], "values": {"is_altermagnet": false, "largest_spin_moment_within_a_sphere_μB": 1.27}, "structure": {"cell": {"a": 3.939, "c": 11.845}, "sites": [["Sc", "2g", 0, 0, 0.3289], ["Ni", "1a", 0, 0, 0], ["Pt", "1c", 0.5, 0.5, 0], ["Pt", "2e", 0, 0.5, 0.5], ["Pt", "2h", 0.5, 0.5, 0.3311], ["Pt", "4i", 0, 0.5, 0.1614]], "relaxed_in": "r²SCAN", "starting_structure": "a calculated one from the Alexandria database"}, "ground_state": {"method": "r²SCAN", "program": "dft", "energy_above_hull_meV_per_atom": 19, "magnetic_order": "antiferromagnetic"}, "notes_on_the_results": {"notes": ["It isn't an altermagnet, since a translation takes one spin's atoms to the other's, which makes the two spins' bands the same at every k-point. None of the orders that were searched is one."]}}